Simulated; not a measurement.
{"formula": "V2Co9Zn", "space_group": "P4/mmm", "property": "optical response and colour of a metal", "method": {"name": "r²SCAN", "program": "dft", "known_error": "In our tests on 21 metals, its reflectance near 633 nm missed the measured one by 4 percentage points in the median, but by 19 to 28 in copper, TiN and AuAl₂, and in an earlier test by 38 in VN."}, "notes": ["The spectrum is that of independent particles, without local fields or spin–orbit coupling. The free electrons' damping isn't calculated, but taken as 0.1 eV. The transitions between bands are smeared by 0.1 eV, and their lifetimes, which would smooth peaks and dips, are left out.", "A reflectance is a flat surface's at normal incidence, and the colour is that of its mirror reflection in daylight. They and ε are means over polarisations. The film is free-standing and has that mean ε, and the sunlight is AM1.5G. The sphere is far smaller than the wavelength, and a value for a range is a mean over photon energy. The dip is the lowest clear local minimum from 390 to 750 nm, and its place is only rough.", "These are the figures of the magnetic order that is given, and can change much with that order. The plasma energy and colour can be far off if the moments are false.", "The lowest plasmon is taken as the first energy at which ε₁ rises through zero with an ε₂ under 2, or under 5 if that zero is sharp. The strongest peak of energy loss can lie far higher. Over 8 eV ε₁ often grazes zero, so the plasmon can be many eV wide, and another zero could have counted. Its energy hasn't been tested against measurement.", "The remaining notes are on the crystal's structure and ground state.", "r²SCAN puts the magnetic metals Cr, Fe and Co too low in energy beside many of their compounds, so one that has been made can seem unstable, most of all where that element is among its competing phases.", "r²SCAN can give a metal moments that are too large, or that the real one lacks, and can choose the wrong order."], "structure": {"cell": {"a": 3.594, "c": 10.26}, "sites": [["V", "2g", 0, 0, 0.3332], ["Co", "1c", 0.5, 0.5, 0], ["Co", "2e", 0, 0.5, 0.5], ["Co", "2h", 0.5, 0.5, 0.3328], ["Co", "4i", 0, 0.5, 0.1682], ["Zn", "1a", 0, 0, 0]], "relaxed_in": "r²SCAN", "starting_structure": "a calculated one from the Alexandria database"}, "values": {"unscreened_plasma_energy_of_free_electrons_eV": 3.78, "least_unscreened_plasma_energy_over_polarisations_eV": 2.83, "polarisation_of_plasmon_and_onset": "across c", "lowest_plasmon_eV": 12.9, "interband_onset_eV": null, "reflectance_percent": {"450 nm": 62, "550 nm": 66, "633 nm": 68, "650 nm": 68}, "permittivity_at_633_nm": {"ε1": -9.5, "ε2": 41}, "dip_in_reflectance": {"wavelength_nm": 460, "reflectance_percent": 62}, "interband_ε2": {"0.5 eV": 68, "0.75 eV": 55, "1 eV": 54, "1.25 eV": 53, "1.5 eV": 48, "2 eV": 39, "3 eV": 25, "5 eV": 5.9}, "plasmonic_quality_−ε1/ε2_at_633_nm": 0.23, "colour_CIELAB": {"L*": 85, "a*": 1, "b*": 3, "C*": 3}, "sunlight_absorbed_by_an_opaque_piece_percent": 34, "daylight_through_a_10_nm_film_percent": 12, "width_of_hyperbolic_range_eV": 0.0, "absorption_of_a_small_sphere_in_water_um2_per_um3": {"400 to 700 nm": 8.9, "700 to 1350 nm": 2.8}, "mean_interband_ε2_from_800_to_2500_nm": 54}, "ground_state": {"method": "r²SCAN", "program": "dft", "energy_above_hull_meV_per_atom": 80, "magnetic_order": "ferrimagnetic"}, "notes_on_the_results": {"notes": ["The free electrons' plasma energy is 3.78 eV (4.2 across c and 2.8 along c). The plasmon is given for light polarised across c, where the crystal conducts best. That polarisation's ε₁ first rises through zero at 0.68 eV, but with an ε₂ of 64 that is too damped to count as a plasmon. The lowest zero that is sharp, or has little loss, is the plasmon at 12.90 eV.", "Up to 8 eV, the mean ε₂ of the transitions between bands has a local peak of 5.3 at 6.9 eV. For light polarised across c, the ε₂ of the transitions between bands is already over 1 at 0.3 eV, the lowest energy that is looked at, so no onset is given. A clear window, in which it stays under 1 just above the plasmon, is looked for only where the plasmon lies under 5 eV.", "At 633 nm, depending on the polarisation, it reflects 67% across c and 71% along c, a contrast of 3 points by the unrounded values.", "The absorption of a small sphere of it in water has no strong, clear peak between 0.5 and 5 eV, but rises to 85 μm² per μm³ by 5 eV. The sphere's plasmon needs ε₁ near −3.5 and a small ε₂.", "From 1.23 eV to 1.44 eV, ε₁ is negative for one polarisation and positive for another, and that is the widest of several such stretches. But to count as hyperbolic it has to be larger in size than ε₂ in both, and no such range is 0.05 eV wide. Within that stretch it comes nearest at 1.32 eV, where ε is −1.8 + 49i across c and 20 + 54i along c."]}, "run_times": {"this_property": ["r²SCAN single point with independent-particle optics (12 atoms, 726 k-points, 363-point k-mesh for the optics, 201 bands, k·p interpolation between the k-points, spin-polarised): 2.2 min on 16 vCPUs (Intel Xeon)."]}}